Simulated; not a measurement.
{"formula": "ZrAgSn2", "space_group": "P4/nmm", "property": "electron–phonon coupling and superconductivity", "method": {"name": "Harmonic phonons and their coupling to the electrons by linear response in r²SCAN, without spin–orbit coupling, and then the isotropic Eliashberg equations, with an assumed μ* of 0.13, the conventional value (arXiv:cond-mat/9604124), which we take at the phonons' root mean square energy", "program": "dft", "known_error": "In our tests on 39 superconductors it gave 0.3 to 5.5 times the measured transition temperature, and typically 1.3 times, on 20 its λ was typically 1.5 times the value inferred from experiment, and a few metals that hardly superconduct, or don't, got transitions of up to 12 K."}, "notes": ["The mesh of phonons stands for a supercell 12 Å wide. The electrons' smearing of 0.4 eV, with which the phonons were calculated, can hide a weak charge-density wave. For the sums over the Fermi surface, the phonons and their coupling were interpolated onto a much denser mesh.", "Our own script gets the gap at 0 K, which is Δ and not 2Δ, from the isotropic transition by Mitrović's fit, the coherence length from that gap, and the penetration depth from λ and the plasma energy, as means over directions for a crystal without defects."], "caution": "Some of these results are doubtful; see the notes after them.", "structure": {"origin_choice": 2, "cell": {"a": 4.176, "c": 9.896}, "sites": [["Zr", "2c", 0.25, 0.25, 0.2659], ["Ag", "2a", 0.75, 0.25, 0], ["Sn", "2b", 0.75, 0.25, 0.5], ["Sn", "2c", 0.25, 0.25, 0.8031]], "relaxed_in": "r²SCAN", "starting_structure": "a calculated one from the Open Quantum Materials Database"}, "values": {"electron_phonon_coupling_lambda": 0.44, "lambda_by_the_element_that_moves": {"Zr": 0.12, "Ag": 0.1, "Sn": 0.22}, "three_lowest_branches_share_of_lambda_percent": 15, "most_strongly_coupled_share_of_the_zone_that_gives_half_of_lambda_percent": 46, "superconducting_temperature_K": 0.51, "superconducting_temperature_at_other_mu_star_K": {"0.10": 1.0, "0.16": 0.21}, "superconducting_temperature_anisotropic_K": 0.62, "superconducting_temperature_by_mcmillans_formula_K": 0.59, "superconducting_temperature_by_allen_and_dynes_formula_K": 0.6, "superconducting_gap_meV": 0.078, "london_penetration_depth_nm": 58, "coherence_length_nm": 1000, "sommerfeld_coefficient_with_phonon_enhancement_mJ_per_K2_per_mol_of_formula_units": 6.6, "states_of_both_spins_at_fermi_level_per_eV_per_atom": 0.48, "plasma_energy_eV": 4.1, "root_mean_square_fermi_speed_1e6_m_per_s": 0.53, "coupling_weighted_logarithmic_mean_phonon_energy_meV": 14, "coupling_weighted_root_mean_square_phonon_energy_meV": 16, "lambda_times_mean_square_phonon_energy_meV2": 110, "phonon_energy_below_which_half_of_lambda_lies_meV": 16, "highest_phonon_energy_meV": 23}, "ground_state": {"method": "r²SCAN", "program": "dft", "energy_above_hull_meV_per_atom": 18, "magnetic_order": "none"}, "notes_on_the_results": {"notes": ["The anisotropic transition temperature is from equations that let the gap vary over the Fermi surface, and follow the density of states away from the Fermi level. At a quarter of that temperature, the middle 90% of the states at the Fermi level have gaps of 0.062 to 0.110 meV, a spread of 54% of their mean. With a transition under 1 K, that spread is unsure, and isn't among the values.", "With an eighth of the points on the mesh for the Fermi surface, λ comes out within 1%, and the transition within 0.1 K. The full mesh's density of states is within 3% of the converged one. The phonons' own mesh wasn't refined. At q = (0, 0, 0.5), q = (0.5, 0, 0.5) and q = (0.5, 0.5, 0.5) in the reciprocal axes of the cell that is given, where a distortion would double the primitive cell, the phonons are merely interpolated, so an instability there could be missed."]}, "run_times": {"this_property": ["r²SCAN single point, 2 runs (8 atoms): 7 s (64 k-points) and 18 s (576 k-points) on 4 vCPUs (Intel Xeon).", "r²SCAN relaxation (8 atoms, 256 k-points, 4 steps): 17 s on 4 vCPUs (Intel Xeon).", "r²SCAN DFPT electron–phonon coupling with its ground state, Boltzmann resistivity and Eliashberg equations (8 atoms, 216 k-points, 8-point q-mesh, 4,096-point fine k- and q-mesh): 27 min on 60 vCPUs (Intel Xeon).", "Together these used 27 vCPU-hours."]}}